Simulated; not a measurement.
{"formula": "KEu(NH2)4", "space_group": "C2/c", "property": "relaxed structure and formation energy", "method": {"name": "r²SCAN", "program": "dft", "known_error": "On compounds other than oxides and halides in our tests, it missed measured formation enthalpies by 0.06 eV per atom and volumes by 1.6% on average. Its competing phases and elements may have used any of our builds. Put on one zero, their energies agreed within 0.13 meV per atom in nine of ten, but about one magnetic run in fifty ended in another state."}, "notes": ["A learned potential took the relaxation's first steps, and DFT finished it. No distortion of lower symmetry was looked for, except any that an order of spins or orbitals brings, so the crystal may be unstable against one.", "The hull is built from a list of measured and predicted phases of these elements, in the same method. Most of those were relaxed by a learned potential and then loosely by DFT, which in a few left the potential's cell as it was.", "The formation energy leaves out zero-point energy, which matters with so much hydrogen, and in our tests those of compounds rich in N–H bonds lay 0.06 to 0.19 eV per atom below their measured enthalpies.", "A label such as N1 counts that element's sites, in the structure's order.", "Our list of phases has no other structure of this formula, so none was compared.", "r²SCAN puts Eu's filled 4f levels too high, which narrows the gap of a compound of divalent Eu or closes it, and its volume can be 5% too small. It also binds trivalent Eu too weakly, by about 0.6 eV for each Eu atom beyond its usual error, in our test against measurement.", "Beside the open 4f shell of trivalent Ce, Eu or Yb, the gap in r²SCAN usually opens at the 4f levels, and was 4 to 8 times too narrow in our tests on five oxides.", "r²SCAN can choose the wrong magnetic order, or give one to a crystal that really has none."], "caution": "Some of these results are doubtful; see the notes after them.", "values": {"formation_energy_eV_per_atom": -0.494, "energy_above_hull_meV_per_atom": 5, "cohesive_energy_eV_per_atom": 3.41, "band_gap_eV": 0.43, "gap_is_direct": false, "least_direct_gap_eV": 0.46, "density_g_per_cm3": 2.64, "volume_Å3_per_atom": 11.48, "magnetic_order": "ferromagnetic", "kind_of_order_is_decided_in_this_method": false, "net_moment_μB_per_formula_unit": 6.0, "dimensions_of_bonding": 3, "is_polar": false, "nearest_neighbours_Å": {"N–H": 1.02, "Eu–N": 2.42, "K–N": 2.85}, "neighbours": {"K": "6 N (2 at 2.85, 2 at 2.87 and 2 at 3.13 Å) [KN₆ octahedron, angles 74 to 105°]", "Eu": "6 N (2 at 2.42, 2 at 2.48 and 2 at 2.54 Å) [EuN₆ octahedron, angles 82 to 97°]", "N1": "2 H at 1.02 Å (105° apart), 2 Eu at 2.48 and 2.54 Å (Eu–N–Eu 98°) and 1 K at 3.13 Å", "N2": "2 H at 1.02 Å (102° apart), 1 Eu at 2.42 Å and 2 K at 2.85 and 2.87 Å", "H1 and H2": "1 N at 1.02 Å, facing 1 N at 3.01 to 3.05 Å (N–H···N 138 to 156°, beyond van der Waals contact)", "H3": "1 N at 1.02 Å", "H4": "1 N at 1.02 Å, facing 1 N at 2.72 Å (N–H···N 175°)"}, "shortest_distances_of_other_pairs_Å": {"Eu–Eu": 3.78, "K–K": 3.82, "K–Eu": 3.95}, "lowest_mixture_of_other_formulas": [{"formula": "KEu(NH2)3", "space_group": "P2_1/c", "share_of_atoms": 0.524, "formation_energy_eV_per_atom": -0.55, "structure_is_by_analogy": true}, {"formula": "K(NH3)2NH2", "space_group": "C222_1", "share_of_atoms": 0.286, "formation_energy_eV_per_atom": -0.374, "structure_is_from": "the Materials Project"}, {"formula": "Eu(NH2)2", "space_group": "I4_1/amd", "share_of_atoms": 0.167, "formation_energy_eV_per_atom": -0.618, "structure_is_by_analogy": true}, {"formula": "N2", "space_group": "Pa-3", "share_of_atoms": 0.024, "formation_energy_eV_per_atom": -0.016, "structure_is_from": "the Materials Project"}], "energy_above_that_mixture_meV_per_atom": 5}, "structure": {"cell": {"a": 7.391, "b": 16.499, "c": 6.216, "beta": 121.99}, "sites": [["K", "4e", 0, 0.1938, 0.25], ["Eu", "4e", 0, 0.4347, 0.25], ["N", "8f", 0.2243, 0.4551, 0.7164], ["N", "8f", 0.2191, 0.3324, 0.2186], ["H", "8f", 0.126, 0.021, 0.1989], ["H", "8f", 0.1354, 0.1495, 0.7453], ["H", "8f", 0.15, 0.3083, 0.0405], ["H", "8f", 0.2282, 0.4187, 0.8519]], "relaxed_in": "r²SCAN", "before_relaxation": {"source": "a guess, made by putting other elements into another crystal's structure, and relaxing or resizing it with learned potentials", "space_group": "C2/c", "cell": {"a": 7.42, "b": 17.074, "c": 6.1, "beta": 119.81}, "sites": [["K", "4e", 0, 0.1964, 0.25], ["Eu", "4e", 0, 0.4342, 0.25], ["N", "8f", 0.212, 0.4549, 0.7108], ["N", "8f", 0.2128, 0.3343, 0.2102], ["H", "8f", 0.1402, 0.0238, 0.2091], ["H", "8f", 0.1454, 0.1467, 0.7574], ["H", "8f", 0.1549, 0.3059, 0.0406], ["H", "8f", 0.2121, 0.4177, 0.8425]]}}, "notes_on_the_results": {"notes": ["Another state ties with parallel spins, which are shown by convention.", "Through its 6 N, Eu shares edges with 2 Eu. That count leaves out K.", "The formation energy is relative to bcc K, distorted bcc Eu (antiferromagnetic in r²SCAN), N₂ molecules and H₂ molecules.", "Its Eu has a moment of about 6 μB, which marks it as trivalent, or nearly so. The real trivalent ion has no moment in its ground state, since its orbital moment, which is left out here, cancels its spin. r²SCAN also puts its one empty majority-spin 4f level at or just above the Fermi level, which closes any real gap or makes it far too narrow.", "The magnetic order is undecided, since the lowest states are too close to rank with confidence.", "The gap depends on the order: in r²SCAN and on the same k-points, another state, with opposed spins and no net moment, has a gap that is 0.07 eV wider.", "The band gap is indirect, from Γ to the zone-boundary point k = (0, 1, 0). Both edges of the gap belong to the majority spin. The least direct gap within one spin lies at Γ. Here k is in the reciprocal axes of the conventional cell."]}, "run_times": {"relaxation_and_ground_state": ["The learned potential PET-OMat, first guess at the structure, which DFT may not use (28 atoms): 12 s on 4 vCPUs (AMD EPYC).", "r²SCAN single point, 19 runs (spin-polarised): from 7 s (28 atoms, 32 k-points) to 64 s (56 atoms, 72 k-points) on 16 vCPUs (Intel Xeon), summing to 6.7 min.", "r²SCAN relaxation (28 atoms, 63 k-points, spin-polarised, 8 steps): 31 s on 16 vCPUs (Intel Xeon).", "r²SCAN single point with band energies, 2 runs (28 atoms, 144 k-points, spin-polarised): 26 s (bands at 20 k-points) and 38 s (bands at 124 k-points) on 16 vCPUs (Intel Xeon).", "Together these used 2.2 vCPU-hours."]}}